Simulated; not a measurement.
{"formula": "Ni2NbSn", "space_group": "Fm-3m", "property": "electron–phonon coupling and superconductivity", "method": {"name": "An attempt at harmonic phonons and their coupling to the electrons by linear response in r²SCAN, without spin–orbit coupling", "program": "dft", "known_error": "In our tests, several metals that have been made had an imaginary phonon in PBEsol, and of the 48 that didn't, three had one in r²SCAN."}, "notes": ["The remaining notes are on the crystal's structure and ground state.", "A real form can lie above another if it is made at high pressure or temperature. DFT can also misrank two forms, as r²SCAN puts rutile above anatase, and hcp Co above bcc."], "structure": {"cell": {"a": 6.149}, "sites": [["Ni", "8c", 0.25, 0.25, 0.25], ["Nb", "4a", 0, 0, 0], ["Sn", "4b", 0.5, 0.5, 0.5]], "relaxed_in": "r²SCAN", "starting_structure": "a measured one from the Crystallography Open Database"}, "values": {"electron_phonon_coupling_lambda": null, "superconducting_temperature_K": null}, "measured": ["The measured superconducting critical temperature is 3.4 K (quoted by Winterlik et al., arXiv:0808.2356, 2008).", "Another published value of the superconducting critical temperature is 2.9 K (quoted by Sreenivasa Reddy et al., arXiv:1603.01104, 2016).", "The measured Sommerfeld coefficient is 5.15 mJ/K² per mole of formula units (quoted by Sreenivasa Reddy et al., arXiv:1603.01104, 2016).", "Another published value of the Sommerfeld coefficient is 4 mJ/K² per mole of formula units (quoted by Sreenivasa Reddy et al., arXiv:1603.01104, 2016).", "A measured coefficient includes the enhancement of the electrons' mass by phonons and by spin fluctuations."], "ground_state": {"method": "r²SCAN", "program": "dft", "energy_above_hull_meV_per_atom": 88, "magnetic_order": "none"}, "notes_on_the_results": {"notes": ["No value is given. In r²SCAN it has an imaginary harmonic phonon, of 6.6i meV at q = (1, 0, 0) in the reciprocal axes of the cell that is given. The crystal may distort, or be held by its atoms' own motion, or the functional may be wrong. Over the two modes of that frequency, Ni has 85% of the atoms' mean square displacement and Sn 14%. Of the mean square motion between Ni and its nearest neighbours (Nb and Sn), 13% is along the bonds and the rest across them. There were 2 runs, in which the phonons' mesh, the k-points and the Fermi surface's mesh stood for supercells of the following widths. At 13, 39 and 96 Å, some phonons came out imaginary between the calculated wavevectors. At 17, 35 and 113 Å, a calculated phonon was imaginary, at 6.6i meV.", "The remaining notes are on the crystal's structure and ground state.", "Another structure of this formula, one from Alexandria in space group P6_3/mmc, lies 47 meV per atom below the crystal."]}, "run_times": {"this_property": ["r²SCAN single point (4 atoms, 6×6×6 k-mesh): 3 s on 4 vCPUs (AMD EPYC 9R45).", "r²SCAN relaxation (4 atoms, 9×9×9 k-mesh, 2 steps): 4 s on 4 vCPUs (Intel Xeon 6975P-C).", "r²SCAN relaxation (4 atoms, 15×15×15 k-mesh, 2 steps): 3 s on one H100 GPU.", "r²SCAN DFPT electron–phonon coupling with its ground state, Boltzmann resistivity and Eliashberg equations, completed despite an imaginary phonon (4 atoms, 9×9×9 k-mesh, 3×3×3 q-mesh, 22×22×22 fine k- and q-mesh): 6.8 min on 16 vCPUs (AMD EPYC).", "r²SCAN DFPT electron–phonon coupling with its ground state, Boltzmann resistivity and Eliashberg equations, stopped early after an imaginary phonon (4 atoms, 8×8×8 k-mesh, 4×4×4 q-mesh): 46 s on 16 vCPUs (AMD EPYC).", "Together these used 2.0 vCPU-hours and 3 s of an H100."]}}